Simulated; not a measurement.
{"formula": "ZrTiCu", "space_group": "P4/mmm", "property": "plasma frequency and Fermi velocity", "method": {"name": "r²SCAN", "program": "The DFT code and BoltzTraP2 26.3.1", "known_error": "In our tests on 28 metals, its plasma frequencies missed the measured ones by 13% in the median and were mostly too high, most of all in the magnets Fe and FeSn, at 1.7 and 2.6 times the measured."}, "notes": ["BoltzTraP2 interpolated the bands from 1224 irreducible k-points. The sums over the Fermi surface are at 300 K, without spin–orbit coupling. The plasma frequency is Drude's, unscreened. All electrons are taken to have one mean free path λ, which isn't calculated. Correlations that make electrons heavier are left out."], "caution": "The crystal's structure or ground state is in some doubt; see the notes after the results.", "values": {"plasma_frequency_eV": 2.98, "rms_fermi_velocity_1e5_m_per_s": 3.38, "resistivity_times_mean_free_path_1e-16_ohm_m2": 19.6, "lowest_plasma_frequency_eV": 2.16, "highest_plasma_frequency_eV": 3.31, "resistivity_times_mean_free_path_along_best_axis_1e-16_ohm_m2": 15.7, "resistivity_times_mean_free_path_along_worst_axis_1e-16_ohm_m2": 38.9}, "structure": {"cell": {"a": 3.093, "c": 10.81}, "sites": [["Zr", "2g", 0, 0, 0.3308], ["Ti", "2h", 0.5, 0.5, 0.145], ["Cu", "1a", 0, 0, 0], ["Cu", "1d", 0.5, 0.5, 0.5]], "relaxed_in": "r²SCAN", "starting_structure": "a calculated one from the Open Quantum Materials Database"}, "ground_state": {"method": "r²SCAN", "program": "dft", "energy_above_hull_meV_per_atom": 32, "magnetic_order": "none"}, "notes_on_the_results": {"notes": ["The plasma frequency is 3.31 eV in the ab plane and 2.16 along c, with a root mean square of 2.98. On their own k-mesh, these sums have 0.51 states per eV and atom at the Fermi level.", "The resistivity times λ is 15.7 × 10⁻¹⁶ Ω m² in the ab plane and 38.9 along c, with a harmonic mean of 19.6.", "The remaining notes are on the crystal's structure and ground state.", "Another structure of this formula, one from OQMD in space group P4/nmm, lies 22 meV per atom below the crystal."]}, "run_times": {"this_property": ["r²SCAN single point with band energies, 5 runs (6 atoms, 486 k-points): from 13 s (bands at 84 k-points) to 38 s (bands at 320 k-points) on 4 vCPUs (Intel Xeon), summing to 2.3 min.", "r²SCAN single point with band energies, 2 runs (6 atoms, 486 k-points): 8 s (bands at 462 k-points) and 12 s (bands at 1,224 k-points) on 16 vCPUs (AMD EPYC).", "BoltzTraP2, band interpolation and Boltzmann transport, 4 runs (6 atoms, 6 bands): from 7 s (198 irreducible k-points) to 26 s (1,224 irreducible k-points) on 4 vCPUs (AMD EPYC), summing to 52 s.", "Together these used 18 vCPU-minutes."]}}